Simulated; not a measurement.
{"material": "amorphous Al₇₅La₂₅ oxynitride with 11% N", "family": "amorphous high-κ oxides", "design": {"base": "Al", "second": "La", "second_percent": 25, "third": null, "third_percent": 0, "fourth": null, "fourth_percent": 0, "nitrogen": 11}, "nominal_atomic_percent": {"Al": 30.97, "La": 10.32, "N": 6.46, "O": 52.25}, "method": "One cell of this glass, which learned potentials quenched from the melt and DFT then relaxed. One cell's values scatter about the glass's. Springs kept the hot anions from pairing. So fast a quench leaves more disorder than a real glass has, and the composition may really crystallise or unmix. VASP then calculated the cells in r²SCAN+rVV10 at one k-point, without spin. A cell counts as relaxed if no force is over 0.15 eV/Å. A learned potential proposes how the ions follow a strain or a field, and directions in which it slides are pinned. That can leave one cell's modulus a fifth too high. The moduli are Voigt's averages, an upper bound. Neighbours are counted within 1.32 times the cation's usual distance to its three nearest anions, and their means are over the cations. The mean bond length averages each kind of bond's median. The formation energy is from the elements' crystals and molecules, whose runs had their own cutoff and k-meshes, with no correction. The electrons' responses are plain r²SCAN's. The spectrum is of independent electrons on a finer mesh, with the empty bands raised by HSE06's shift. Tauc's line is fitted where α is 30,000 to 200,000 per cm, and no gap is given where it ends well below the cells' lowest transitions. The index is at 633 nm, from ε∞ in a finite field, with that spectrum's dispersion.", "check_against_measurements": {"summary": "Against measurements on dense films and bulk glasses of oxides and oxynitrides, this method's mean error, and its root-mean-square error in a change, were: density 1% low and 5% (45 cases); Young's modulus 18% low and 21% (29 cases); index 1% high and 3% (34 cases); dielectric constant κ 3% low and 37% (76 cases); Tauc gap 13% low and 23% (31 cases, and 1 with no value). Over amorphous materials of all sorts, they were 1% high and 2% for 50 bond lengths, and 1% high and 13% for 53 coordination numbers. No formation energy or thermal conductivity was compared.", "properties": {"density": {"bar": "met", "least_change_taken_as_resolved": "12%"}, "Young's modulus": {"bar": "missed, with an error in a change of 21% (23% among films), against a bar of 11% and 64% for predicting no change", "least_change_taken_as_resolved": "26%"}, "refractive index": {"bar": "missed, with an error in a change of 4.1% among films, against a bar of 3.5% and 19% for predicting no change", "least_change_taken_as_resolved": "7%"}, "dielectric constant κ": {"bar": "missed, with an error in a change of 37% (45% among films), against a bar of 15% and 90% for predicting no change", "least_change_taken_as_resolved": "57%"}, "Tauc gap": {"bar": "missed, with an error in a change of 23%, against a bar of 9% and 39% for predicting no change", "least_change_taken_as_resolved": "26%"}, "mean bond length": {"bar": "missed, with an error in a change of 2.7% among films, against a bar of 2% and 22% for predicting no change", "least_change_taken_as_resolved": "4%"}, "mean coordination number": {"bar": "missed, with an error in a change of 13% (15% among films), against a bar of 10% and 69% for predicting no change", "least_change_taken_as_resolved": "17%"}}}, "atoms_in_the_cell": {"Al": 30, "La": 10, "N": 6, "O": 51}, "density_g_per_cm3": 4.334, "youngs_modulus_gpa": 135.883, "mean_coordination": 5.15, "mean_bond_length_angstrom": 2.076, "formation_energy_ev_per_atom": -3.152, "static_dielectric_constant": 15.09, "refractive_index": 1.869, "tauc_gap_ev": 5.008, "bulk_modulus_gpa": 104.995, "shear_modulus_gpa": 52.901, "electronic_dielectric_constant": 3.417, "hse06_gap_between_levels_at_gamma_ev": 4.65, "failures": [], "structure_from_the_learned_potential": {"cubic_cell_side_angstrom": 10.605, "positions_angstrom": {"Al": [[10.516, 3.384, 8.706], [2.138, 0.003, 2.814], [1.42, 8.086, 1.011], [0.185, 6.301, 4.197], [0.356, 1.114, 0.499], [3.533, 6.884, 10.35], [10.542, 9.145, 9.716], [3.235, 2.382, 6.549], [9.678, 8.524, 6.417], [5.62, 0.414, 1.82], [2.777, 4.193, 9.223], [1.575, 0.783, 8.422], [3.73, 9.717, 9.737], [8.244, 2.247, 0.607], [2.263, 8.457, 7.653], [2.096, 5.195, 2.152], [4.81, 0.191, 4.893], [10.338, 8.916, 3.435], [3.188, 2.688, 1.544], [7.717, 4.226, 9.435], [0.748, 2.725, 5.856], [0.044, 6.341, 8.773], [3.357, 4.663, 4.615], [1.76, 5.402, 6.622], [0.289, 2.786, 2.626], [7.731, 6.956, 7.257], [5.639, 7.652, 1.785], [6.019, 2.519, 4.886], [5.609, 9.101, 7.342], [1.198, 10.403, 5.645]], "La": [[5.867, 4.274, 2.188], [5.28, 1.85, 9.515], [8.443, 1.057, 3.586], [7.316, 7.783, 4.13], [7.102, 8.99, 10.178], [5.266, 5.255, 7.448], [3.443, 7.99, 4.207], [8.53, 0.858, 7.61], [9.351, 5.963, 1.245], [8.568, 4.368, 5.505]], "N": [[4.818, 2.051, 1.39], [0.042, 7.407, 10.284], [9.726, 1.899, 1.591], [0.421, 1.783, 9.421], [2.271, 3.717, 5.722], [1.738, 1.259, 6.615]], "O": [[3.4, 6.047, 5.915], [2.458, 6.48, 1.082], [7.377, 7.289, 1.549], [7.266, 0.862, 1.183], [0.273, 7.589, 2.431], [5.132, 6.599, 3.097], [7.023, 6.195, 5.772], [2.482, 9.032, 2.186], [3.578, 5.738, 9.069], [2.152, 8.965, 5.97], [5.121, 10.198, 0.09], [7.249, 3.271, 3.624], [8.723, 9.447, 3.245], [2.653, 8.418, 10.193], [8.995, 9.81, 9.271], [7.807, 4.027, 0.738], [3.959, 8.922, 8.099], [0.542, 4.422, 2.125], [10.127, 10.216, 6.255], [7.439, 2.178, 5.932], [9.481, 7.226, 7.663], [7.937, 8.619, 6.283], [0.544, 9.966, 0.599], [1.456, 6.9, 7.687], [1.982, 5.996, 3.768], [0.196, 5.379, 5.723], [5.926, 4.083, 9.441], [3.11, 0.678, 9.291], [10.368, 7.914, 4.91], [7.663, 5.208, 7.92], [8.071, 2.406, 9.415], [3.306, 0.066, 4.076], [2.634, 3.724, 0.265], [3.701, 3.158, 8.101], [10.457, 2.555, 4.317], [5.122, 7.336, 0.188], [5.976, 0.955, 3.805], [6.342, 7.651, 8.125], [3.292, 4.036, 2.799], [5.62, 9.277, 2.491], [9.126, 5.869, 3.649], [1.099, 9.623, 8.411], [1.752, 1.621, 1.989], [0.708, 10.352, 3.853], [10.007, 2.976, 7.034], [4.716, 1.599, 5.965], [5.253, 9.237, 5.595], [1.263, 4.548, 8.329], [9.64, 4.788, 9.456], [6.365, 10.451, 8.211], [5.03, 4.015, 4.868]]}}, "structure_relaxed_by_dft": {"cubic_cell_side_angstrom": 10.589, "positions_angstrom": {"Al": [[10.486, 3.377, 8.705], [2.138, 0.007, 2.794], [1.412, 8.073, 1.005], [0.191, 6.291, 4.174], [0.366, 1.108, 0.505], [3.512, 6.882, 10.314], [10.526, 9.123, 9.695], [3.238, 2.384, 6.546], [9.678, 8.506, 6.406], [5.621, 0.406, 1.835], [2.76, 4.188, 9.223], [1.57, 0.787, 8.409], [3.722, 9.697, 9.733], [8.236, 2.226, 0.598], [2.26, 8.454, 7.636], [2.113, 5.167, 2.124], [4.8, 0.181, 4.885], [10.329, 8.899, 3.428], [3.199, 2.684, 1.554], [7.705, 4.212, 9.42], [0.75, 2.741, 5.86], [0.053, 6.321, 8.76], [3.363, 4.668, 4.614], [1.756, 5.414, 6.608], [0.289, 2.789, 2.625], [7.722, 6.948, 7.248], [5.613, 7.624, 1.776], [6.01, 2.514, 4.869], [5.598, 9.086, 7.333], [1.197, 10.402, 5.625]], "La": [[5.859, 4.286, 2.158], [5.271, 1.835, 9.502], [8.45, 1.048, 3.575], [7.285, 7.775, 4.124], [7.095, 8.983, 10.19], [5.257, 5.249, 7.434], [3.408, 7.977, 4.183], [8.505, 0.841, 7.58], [9.339, 5.945, 1.243], [8.559, 4.36, 5.488]], "N": [[4.826, 2.042, 1.389], [0.047, 7.389, 10.274], [9.715, 1.89, 1.594], [0.438, 1.795, 9.421], [2.279, 3.734, 5.741], [1.737, 1.268, 6.604]], "O": [[3.396, 6.071, 5.9], [2.468, 6.479, 1.083], [7.348, 7.228, 1.528], [7.263, 0.836, 1.17], [0.288, 7.567, 2.436], [5.101, 6.575, 3.089], [7.033, 6.175, 5.761], [2.481, 9.023, 2.166], [3.563, 5.73, 9.043], [2.154, 8.968, 5.956], [5.104, 10.179, 0.112], [7.221, 3.261, 3.597], [8.708, 9.421, 3.235], [2.628, 8.409, 10.162], [8.978, 9.792, 9.26], [7.798, 4.004, 0.736], [3.953, 8.918, 8.088], [0.54, 4.421, 2.123], [10.104, 10.207, 6.221], [7.428, 2.174, 5.914], [9.468, 7.204, 7.65], [7.93, 8.606, 6.279], [0.535, 9.943, 0.602], [1.45, 6.903, 7.667], [1.985, 5.971, 3.752], [0.193, 5.368, 5.705], [5.913, 4.067, 9.442], [3.099, 0.671, 9.289], [10.375, 7.901, 4.903], [7.637, 5.207, 7.919], [8.058, 2.393, 9.389], [3.3, 0.078, 4.058], [2.654, 3.776, 0.311], [3.683, 3.144, 8.109], [10.447, 2.555, 4.316], [5.098, 7.34, 0.174], [5.971, 0.937, 3.793], [6.325, 7.634, 8.111], [3.292, 4.013, 2.821], [5.629, 9.242, 2.493], [9.101, 5.873, 3.638], [1.085, 9.612, 8.389], [1.755, 1.619, 1.97], [0.708, 10.342, 3.832], [9.991, 2.977, 7.033], [4.711, 1.592, 5.95], [5.249, 9.21, 5.583], [1.242, 4.563, 8.341], [9.603, 4.776, 9.45], [6.346, 10.444, 8.201], [5.03, 4.014, 4.906]]}}, "run_times": ["melt and quench on the learned potential PET-MAD-S 1.6 (with VASP's single points, to correct its pressure), 6 runs (97 to 104 atoms): 4,636 to 6,565 s each on 4 vCPUs (AMD EPYC).", "r²SCAN+rVV10 relaxation in VASP, 6 runs (97 to 104 atoms): 419 to 1,112 s each on 16 vCPUs (AMD EPYC).", "r²SCAN response to a field in VASP, 4 runs (97 to 99 atoms): 1,559 to 2,172 s each on 16 vCPUs (AMD EPYC).", "r²SCAN+rVV10 force constants in VASP, 4 runs (97 to 99 atoms): 809 to 1,586 s each on 16 vCPUs (AMD EPYC).", "r²SCAN+rVV10 elastic constants in VASP, 6 runs (97 to 104 atoms): 802 to 1,456 s each on 16 vCPUs (AMD EPYC, Intel Xeon).", "HSE06 levels in VASP, 4 runs (97 to 99 atoms): 167 to 369 s each on 16 vCPUs (AMD EPYC).", "r²SCAN optical spectrum in VASP, 4 runs (97 to 99 atoms): 747 to 1,048 s each on 16 vCPUs (AMD EPYC)."]}